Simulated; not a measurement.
{"formula": "NiMoF6", "space_group": "R-3", "property": "lattice thermal conductivity", "of": {"temperature_K": 600}, "method": {"name": "the phonons' Boltzmann equation with three-phonon, four-phonon and isotope scattering but none by spins, and wave-like tunnelling between branches, on forces from r²SCAN+U", "program": "The DFT code, phono3py 4.13 and FourPhonon 1.3, with our own scripts for the force constants", "known_error": "Our test against measurement left out runs that failed such a check."}, "notes": ["The crystal is taken as perfectly ordered, and any mixing of its elements on one kind of site, as in a solid solution, would usually lower the conductivity, and greatly if their masses differ widely.", "The forces are those of the ferrimagnetic state that was calculated, at 0 K. Heat that the spins carry is left out, and so is their scattering of phonons. That scattering would lower the lattice's part, above all where the spins are disordered. In our test at 300 K, MnF₂, MnO and MnTe, and NiO and Fe₂O₃ with a U, came out at 0.7 to 1.4 times their measured conductivities, but Cr₂O₃ at 3.4 times.", "Wavevectors q are in the reciprocal axes of the conventional cell.", "The remaining notes are on the crystal's structure and ground state.", "The gap in r²SCAN+U may be too narrow, but a U on Mo or W can also open a gap in a crystal that is really a metal.", "r²SCAN+U can choose the wrong magnetic order, or give one to a crystal that really has none."], "caution": "Some of these results are doubtful; see the notes after them.", "structure": {"cell": {"a": 5.046, "c": 14.029}, "sites": [["Ni", "3a", 0, 0, 0], ["Mo", "3b", 0, 0, 0.5], ["F", "18f", 0.0055, 0.3709, 0.2503]], "relaxed_in": "r²SCAN+U (U = 2.4 eV on Ni and 2.7 eV on Mo)", "starting_structure": "a guess, made by putting other elements into another crystal's structure, and relaxing or resizing it with learned potentials"}, "values": {"conductivity_W_per_m_K": null}, "ground_state": {"method": "r²SCAN+U", "program": "dft", "energy_above_hull_meV_per_atom": 0, "magnetic_order": "ferrimagnetic"}, "notes_on_the_results": {"notes": ["The conductivity isn't settled, since the fitted force constants miss the cubic forces by 27.7%, where the limit is 25%. That is a failure of the fit, which in a magnet or a metal can come of the electrons changing their state as the atoms move.", "Its phonons' widths are on average 8.5% of their frequencies, where we trust this perturbation theory only up to 8%. The solution itself came to 3.08 W/(m K), as a mean over directions. That and the figures below may be far off, and count as no values. In our tests, crystals that were too anharmonic mostly came out at 0.4 to 0.9 times their measured conductivities, but CuI at 4 times. The force constants were fitted to the forces in 170 randomly displaced supercells, with Born charges found by perturbation theory with PBEsol+U, on the crystal as relaxed in that, with a U of 4.38 eV on Mo and 6.2 eV on Ni.", "By direction, the solution came to 2.70 W/(m K) in the plane of a and b, and 3.86 along c.", "The heat capacity is 3.06 MJ/(m³ K). In displacements as large as classical thermal motion's, the cubic forces are 30% of the harmonic ones. The strongest bonds set that figure, which says little of a loosely held atom. Over all the modes, most of which carry little heat, the phonons' widths are on average 8.5% of their frequencies. Four-phonon collisions make 19% of the scattering of those that carry the heat.", "Half of the heat is carried by phonons below 70 cm⁻¹, and nine tenths below 201, in a spectrum that reaches 663. Half is carried by free paths of over 6.5 nm, in modes that hold 2.5% of the heat capacity. Half is carried by phonons that are faster than 3.0 km/s, and half by those that live longer than 2.3 ps. These medians follow whichever modes still carry the heat, so more scattering can raise them.", "By frequency, in steps of 50 cm⁻¹ from zero, the shares of the heat are 31, 45, 9, 5, 1, 3 and 2%, with 4% above 350. By branch, counted from the lowest at each wavevector, the first 6 carry 36, 28, 18, 1, 1 and 2%, and the other 18 together 14%.", "These are the 8 modes with the largest shares of the heat on this mesh of 1,089 wavevectors, each with its number of equivalent wavevectors, its frequency, speed and lifetime, and their joint share: branch 1 at q = (1/11, 0, 0), ×6, 18 cm⁻¹, 3.6 km/s, 21 ps, 3.9%; branch 3 at q = (1/11, 0, 0), ×6, 28 cm⁻¹, 4.8 km/s, 7.9 ps, 2.7%; branch 2 at q = (1/11, 0, 0), ×6, 19 cm⁻¹, 3.2 km/s, 16 ps, 2.5%; branch 2 at q = (0, 1/11, 1/3), ×6, 26 cm⁻¹, 3.2 km/s, 11 ps, 1.7%; branch 3 at q = (0, 0, 1/3), ×2, 38 cm⁻¹, 4.7 km/s, 10 ps, 1.6%; branch 3 at q = (1/11, 0, 1/3), ×6, 47 cm⁻¹, 4.4 km/s, 4.3 ps, 1.2%; branch 1 at q = (0, 1/11, 1/3), ×6, 22 cm⁻¹, 2.5 km/s, 12 ps, 1.1%; branch 2 at q = (1/11, 1/11, 1/3), ×6, 37 cm⁻¹, 3.8 km/s, 6.5 ps, 1.1%. The modes nearest Γ also stand for the longer waves that the mesh misses, so their shares, and those of the lowest frequencies, depend on the mesh. The four-phonon rates are sampled at random, so the lifetime and share of a mode that is scattered mostly that way can be far off.", "It would be 19% higher without four-phonon scattering, the same with one isotope of each element, and the same by relaxation times, which treat every collision as resisting the flow. Tunnelling between modes gives 20% of it, or 0.63 W/(m K), which is left out of the shares of the heat above. Our own correction for the longest sound waves, which phono3py's mesh samples poorly, gives 6% of the conductivity. In grains of 100 nm, whose walls scatter every phonon, it is 2.80 W/(m K), or 91% as much. That includes 0.63 W/(m K) of tunnelling, which was calculated again with the walls' scattering added to the modes' widths. Of the heat in those grains, tunnelling aside, half is carried below 74 cm⁻¹ and nine tenths below 238, and the lowest three branches carry 80%. With tunnelling, the conductivity within such a grain is 2.48 W/(m K) along a, 2.48 along b and 3.45 along c. Tunnelling isn't calculated again for the mean values without four-phonon scattering and with one isotope of each element, but is held at 0.63 W/(m K).", "By the fitted force constants, the lowest optical mode at Γ is 123 cm⁻¹, with 100% of its kinetic energy on F; and the lowest mode of the waves that double the cell, at q = (0, 1/2, 1), is 67 cm⁻¹, with 41% of its kinetic energy on Mo, 34% on F and 25% on Ni. A mode can be low because its atoms are heavy, so these shares needn't show which atom is held most loosely.", "At 600 K its phonons are strongly damped. Heat then also shifts their frequencies, which is left out, and can change the value by a third or more.", "A separate calculation of its harmonic spectrum, by frozen waves, found no imaginary mode at its own wavevectors."]}, "run_times": {"this_property": ["Drawing of randomly displaced supercells: 2 s on 4 vCPUs (Intel Xeon).", "r²SCAN+U single point, 158 runs (spin-polarised): from 15 s (24 atoms, 24 k-points) to 2.5 min (40 atoms, 50 k-points) on 16 vCPUs (AMD EPYC), summing to 89 min.", "r²SCAN+U single point, 16 runs (24 atoms, 18 k-points, spin-polarised): 41 to 88 s each on 4 vCPUs (AMD EPYC), summing to 14 min.", "PBEsol+U single point, 5 runs (8 atoms, spin-polarised): from 6 s (4×4×4 k-mesh, light settings) to 17 s (432 k-points) on 4 vCPUs (AMD EPYC), summing to 44 s.", "PBEsol+U search for the lowest filling of the orbitals, 2 runs (8 atoms, spin-polarised, light settings): 3 s (3×3×3 k-mesh) and 16 s (25 k-points) on 4 vCPUs (AMD EPYC).", "PBEsol+U relaxation (8 atoms, 98 k-points, spin-polarised, 7 steps): 15 s on 4 vCPUs (AMD EPYC).", "PBEsol+U single point with band energies, 3 runs (8 atoms, 432 k-points, spin-polarised): from 14 s (bands at 15 k-points) to 20 s (bands at 92 k-points) on 4 vCPUs (AMD EPYC), summing to 51 s.", "PBEsol+U DFPT permittivity and Born charges with their ground state (8 atoms, 162 k-points, further k-points of its own for the field's response, spin-polarised): 18 s on 16 vCPUs (AMD EPYC).", "phono3py and FourPhonon, phonon Boltzmann transport with three-phonon scattering and randomly sampled four-phonon processes, after a fit of force constants to given forces (8 atoms, 1,089 three-phonon q-points): 5.3 min on 16 vCPUs (AMD EPYC).", "Together these used 26 vCPU-hours."]}}